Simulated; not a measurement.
{"formula": "InGaAl2Br8", "space_group": "P-3m1", "property": "electric field gradients and quadrupole couplings", "method": {"name": "r²SCAN+rVV10", "program": "dft", "known_error": "In our tests on 74 crystals, 83 quadrupole couplings of various elements lay typically 10% from the measured ones, and within 25% four times in five, though small ones can be far off."}, "notes": ["The gradients are for atoms at rest. Vzz is the tensor's principal value of largest size. A coupling is the size of eQVzz/h, for the isotope's tabulated quadrupole moment Q (Stone, IAEA, INDC(NDS)-0833, 2021). A site's number counts its element's sites in the structure's order.", "Spin–orbit coupling is left out, which can move the gradients at and beside In. In our tests it moved some heavy elements' by next to nothing, and Bi's in Bi₂Se₃ by over half.", "The remaining notes are on the crystal's structure and ground state.", "The gap of a halide in r²SCAN+rVV10 is typically 25 to 35% too narrow, by our tests."], "values": {"sites": {"In": {"Vzz_1e21_V_per_m2": -3.49, "asymmetry": 0.0, "isotope": "115In", "quadrupole_coupling_size_MHz": 65.1, "highest_NQR_line_MHz": 10.8}, "Ga": {"Vzz_1e21_V_per_m2": -0.82, "asymmetry": 0.0, "isotope": "69Ga", "quadrupole_coupling_size_MHz": 3.39, "highest_NQR_line_MHz": 1.7}, "Al": {"Vzz_1e21_V_per_m2": -1.08, "asymmetry": 0.0, "isotope": "27Al", "quadrupole_coupling_size_MHz": 3.84, "highest_NQR_line_MHz": 1.15}, "Br1": {"Vzz_1e21_V_per_m2": 28.6, "asymmetry": 0.0, "Vzz_axis": "along c (towards a neighbouring Al)", "isotope": "79Br", "quadrupole_coupling_size_MHz": 214, "highest_NQR_line_MHz": 107}, "Br2": {"Vzz_1e21_V_per_m2": 28.9, "asymmetry": 0.36, "Vzz_axis": "towards a neighbouring Al", "isotope": "79Br", "quadrupole_coupling_size_MHz": 216, "highest_NQR_line_MHz": 110}}}, "structure": {"cell": {"a": 7.52, "c": 9.47}, "sites": [["In", "1a", 0, 0, 0], ["Ga", "1b", 0, 0, 0.5], ["Al", "2d", "1/3", "2/3", 0.1821], ["Br", "2d", "1/3", "2/3", 0.942], ["Br", "6i", 0.1673, 0.8327, 0.271]], "relaxed_in": "r²SCAN+rVV10", "starting_structure": "a calculated one from the Alexandria database"}, "ground_state": {"method": "r²SCAN+rVV10", "program": "dft", "energy_above_hull_meV_per_atom": 75, "magnetic_order": "none"}, "notes_on_the_results": {"notes": ["By Löwdin's projections, Br1's p orbital along the axis of Vzz holds 1.62 electrons, and the two across it 1.89 each on average; Br2's p orbital along the axis of Vzz holds 1.60 electrons, and the two across it 1.88 each on average. These counts move charge from anions to cations, so they compare only between sites with like neighbours, and to about 0.03 electron. In our tests such counts followed large changes of a gradient, but not always those of about 10%."]}, "run_times": {"this_property": ["r²SCAN+rVV10 single point with electric field gradients (12 atoms, 100 k-points): 24 s on 4 vCPUs (Intel Xeon).", "r²SCAN+rVV10 single point (12 atoms, 100 k-points): 31 s on 4 vCPUs (Intel Xeon).", "Together these used 3.7 vCPU-minutes."]}}